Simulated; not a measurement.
{"formula": "Ga3AlN4", "space_group": "Pm", "property": "surface energy and band edges", "of": {"face": "(0 1 0)", "terminations": ["GaAlN2, with Ga2N2 at 1.58 Å beneath it as cut", "Ga2N2, with GaAlN2 at 1.58 Å beneath it as cut"]}, "method": {"name": "r²SCAN on a slab, with HSE06 for the band edges that are marked so", "program": "dft", "known_error": "In our tests on ten faces, ionisation energies were on average 0.4 eV off in HSE06 and 0.8 in r²SCAN, and up to 1.1 and 1.7 too low (MgO), and seven faces' affinities 0.3 and 0.4 eV off on average, and up to 0.9 and 1.2; the surface energy is untested."}, "notes": ["The band edges are the crystal's own, and leave out the face's states in the gap, which either side may hold.", "The cut breaks 10.7 Ga–N (1.94 to 1.95 Å) and 3.6 Al–N (1.90 Å) bonds per nm², for the two new faces together.", "The slab's two sides differ, so its energy and stress are their means, and any pair of numbers is in the order of the terminations.", "The slab is bare and stoichiometric. A learned potential (PET-OMat) chose its cut and starting positions, from which r²SCAN relaxed it, with its middle held. A reconstruction may have been missed.", "The remaining notes are on the crystal's structure and ground state.", "The gap in r²SCAN is typically 20 to 30% too narrow, by our tests."], "structure": {"cell": {"a": 5.139, "b": 3.163, "c": 5.477, "beta": 90.04}, "sites": [["Ga", "1a", 0, 0, 0], ["Ga", "1a", 0.4994, 0, 0.6653], ["Ga", "1b", 0.0001, 0.5, 0.4964], ["Al", "1b", 0.4987, 0.5, 0.1642], ["N", "1a", 0.3819, 0, 0.0055], ["N", "1a", 0.879, 0, 0.6653], ["N", "1b", 0.3798, 0.5, 0.4909], ["N", "1b", 0.8675, 0.5, 0.1642]], "relaxed_in": "r²SCAN", "starting_structure": "a calculated one from the Materials Project", "slab": {"atoms": 48, "thickness_A": 19.0, "surface_cell": {"a": 5.14, "b": 5.48, "gamma": 90.0}}}, "values": {"mean_surface_energy_J_per_m2": 2.09, "ionisation_energy_eV": [5.98, 6.14], "electron_affinity_eV": [3.09, 3.25], "ionisation_energy_hse06_eV": [6.44, 6.55], "electron_affinity_hse06_eV": [2.72, 2.84], "empty_surface_states_below_conduction_bottom_eV": 0.22, "mean_tensile_surface_stress_averaged_over_directions_N_per_m": -0.9, "outer_atoms_move_out_from_slab_middle_A": [{"Ga": -0.17, "Al": -0.23, "N": 0.01}, {"Ga": -0.2, "N": {"least": -0.07, "greatest": 0.05}}]}, "ground_state": {"method": "r²SCAN", "program": "dft", "energy_above_hull_meV_per_atom": 4, "magnetic_order": "none"}, "notes_on_the_results": {"notes": ["The remaining notes are on the crystal's structure and ground state.", "An estimate puts this formula's other structure higher. It rests on a stored DFT result in the DFT code's r²SCAN."]}, "run_times": {"this_property": ["The learned potential PET-OMat, first guess at the structure, which DFT may not use (8 atoms): 7 s on 4 vCPUs (AMD EPYC).", "The learned potential PET-OMat, screening and relaxations of candidate slabs, 3 runs (at most 128 atoms): from 38 s (1 face) to 3.2 min (13 faces) on 16 vCPUs, summing to 4.6 min.", "r²SCAN single point, 10 runs: from 9 s (8 atoms, 140 k-points) to 59 s (32 atoms, 16 k-points, cell with vacuum) on 4 vCPUs, summing to 4.3 min.", "r²SCAN single point, 5 runs (16 k-points, cell with vacuum): from 20 s to 34 s (both of those: 48 atoms) on 16 vCPUs, summing to 2.3 min.", "r²SCAN relaxation in a fixed cell (24 atoms, 24 k-points, cell with vacuum, 4 steps): 28 s on 4 vCPUs (Intel Xeon 6975P-C).", "r²SCAN relaxation in a fixed cell, 5 runs (cell with vacuum): from 10 s (32 atoms, 12 k-points, 4 steps) to 31 s (32 atoms, 24 k-points, 4 steps) on 16 vCPUs, summing to 1.8 min.", "r²SCAN single point with band energies, 3 runs (cell with vacuum): from 29 s (32 atoms, 28 k-points, bands at 37 k-points) to 52 s (48 atoms, 16 k-points, bands at 38 k-points) on 16 vCPUs (AMD EPYC), summing to 2.1 min.", "r²SCAN single point with band energies, 2 runs (8 atoms, bands at 1 k-point): 6 s (108 k-points) and 6 s (105 k-points) on 4 vCPUs (AMD EPYC).", "HSE06 single point with band energies (8 atoms, 108 k-points, bands at 1 k-point): 12 s on 16 vCPUs (Intel Xeon).", "HSE06 single point, 3 runs (cell with vacuum): from 77 s (24 atoms, 12 k-points) to 3.1 min (32 atoms, 9 k-points) on 16 vCPUs (AMD EPYC), summing to 6.6 min.", "Together these used 5.0 vCPU-hours.", "These runs were for 3 cuts of its faces together."]}}